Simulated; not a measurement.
{"formula": "MgTaOsAl", "space_group": "F-43m", "property": "band gap", "method": {"name": "HSE06, without phonons or spin–orbit coupling, but for the values that name the coupling", "program": "dft", "known_error": "In our tests on 13 compounds of Ru, Rh or Os without moments, to which it gave under 2.3 eV, HSE06's gap was always wider than the measured one, by 0.35 eV on average."}, "notes": ["The change that spin–orbit coupling makes to the gap is from HSE06 made self-consistent with it."], "values": {"band_gap_eV": 1.06, "gap_type": "indirect", "valence_top_at": "L", "conduction_bottom_at": "X", "least_direct_gap_eV": 1.53, "least_direct_gap_at": "L", "band_gap_with_spin_orbit_eV": 0.96, "least_direct_gap_with_spin_orbit_eV": 1.43}, "structure": {"cell": {"a": 6.279}, "sites": [["Mg", "4a", 0, 0, 0], ["Ta", "4c", 0.25, 0.25, 0.25], ["Os", "4b", 0.5, 0.5, 0.5], ["Al", "4d", 0.75, 0.75, 0.75]], "relaxed_in": "r²SCAN", "starting_structure": "a calculated one from the Open Quantum Materials Database"}, "ground_state": {"method": "r²SCAN", "program": "dft", "energy_above_hull_meV_per_atom": 54, "band_gap_eV": 0.72, "band_gap_with_spin_orbit_eV": 0.63, "magnetic_order": "none"}, "run_times": {"this_property": ["HSE06 single point with band energies (4 atoms, 6×6×6 k-mesh, bands at 4 k-points): 12 s on 16 vCPUs (Intel Xeon).", "HSE06 single point (4 atoms, 4×4×4 k-mesh): 5 s on 16 vCPUs (Intel Xeon).", "HSE06+SOC single point (4 atoms, 4×4×4 k-mesh): 25 s on 16 vCPUs (Intel Xeon).", "Together these used 11 vCPU-minutes."]}}